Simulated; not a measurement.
{"formula": "KNaLaTaO5", "space_group": "P4/nmm", "property": "spin–orbit splittings at the band edges", "method": {"name": "r²SCAN with spin–orbit coupling", "program": "dft", "known_error": "In our tests on 11 semiconductors with no atom heavier than tellurium, r²SCAN's split-off energies were typically 5% under the measured ones (in Carrier and Wei, arXiv:cond-mat/0403409), while its gaps are usually too narrow, and its spin splittings have had only one test against measurement (Sakano et al., arXiv:1205.3005)."}, "notes": ["The bands, and so the gap, were made self-consistent with spin–orbit coupling, with no atom moved.", "The crystal has an inversion, which with time reversal keeps every level twofold, so no band's spins are split.", "The remaining notes are on the crystal's structure and ground state.", "In a wide-gap oxide of Ti, V, Nb, Ta, Mo or W, the gap in r²SCAN is typically 0 to 15% below the measured edge of absorption, by our tests."], "structure": {"origin_choice": 2, "cell": {"a": 5.801, "c": 8.272}, "sites": [["K", "2a", 0.75, 0.25, 0], ["Na", "2c", 0.25, 0.25, 0.2408], ["La", "2b", 0.75, 0.25, 0.5], ["Ta", "2c", 0.25, 0.25, 0.7463], ["O", "2c", 0.25, 0.25, 0.9684], ["O", "8j", 0.0218, 0.0218, 0.6763]], "relaxed_in": "r²SCAN", "starting_structure": "a calculated one from the Materials Project"}, "values": {"r²SCAN_gap_without_the_coupling_eV": 4.13, "r²SCAN_gap_with_the_coupling_eV": 4.12, "valence_top_at": "R", "conduction_bottom_at": "Z", "valence_spin_splitting_meV": 0, "valence_spin_splitting_coefficient_α_eV_Å": 0, "conduction_spin_splitting_meV": 0, "conduction_spin_splitting_coefficient_α_eV_Å": 0}, "ground_state": {"method": "r²SCAN", "program": "dft", "energy_above_hull_meV_per_atom": 0, "magnetic_order": "none"}, "notes_on_the_results": {"notes": ["Without the coupling, neither edge is a threefold level that lies clear of the other bands, so no split-off energy is given."]}, "run_times": {"this_property": ["r²SCAN+SOC single point with band energies (18 atoms, 36 k-points, with a search for the band edges over many further k-points): 16 s on 16 vCPUs (AMD EPYC)."]}}